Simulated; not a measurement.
{"formula": "Cs2PaCl2F4", "space_group": "C2/m", "property": "relaxed structure and formation energy", "method": {"name": "r²SCAN+rVV10", "program": "dft", "known_error": "On compounds of Pa to Cm in our tests, with or without rVV10, it missed over 50 measured formation enthalpies by 0.07 to 0.08 eV per atom and 147 volumes by 2.2% on average. Its competing phases and elements may have used any of our builds. Put on one zero, their energies agreed within 0.13 meV per atom in nine of ten, but about one magnetic run in fifty ended in another state."}, "notes": ["A learned potential took the relaxation's first steps, and DFT finished it. No distortion of lower symmetry was looked for, except any that an order of spins or orbitals brings, so the crystal may be unstable against one.", "The values with spin–orbit coupling rest on a further run, with no atom moved and the spins started along c. All the others leave it out. With Pa to Cm we haven't tested the coupling's effect on the formation energy against measurement, and it can differ much between functionals and between programs.", "The hull is built from a list of measured and predicted phases of these elements, in the same method. Most of those were relaxed by a learned potential and then loosely by DFT, which in a few left the potential's cell as it was.", "In our tests the cohesive energies of Th to Cm missed by up to 1 eV per atom.", "The formation energy is relative to bcc Cs, tetragonal Pa, Cl₂ molecules and F₂ molecules.", "Our list of phases has no other structure of this formula, so none was compared.", "Few compounds of Pa have been made, so a missing competing phase is likelier than usual.", "A partly filled 5f shell has several states in r²SCAN, and a calculation can end in one that is up to 0.1 eV per atom above the lowest, with another gap and another ranking of the magnetic orders.", "The moments on protactinium are the spins alone, without the orbital moment, which opposes the spin and is usually as large or larger. The real moments on protactinium, and their order, may be quite different, or they may vanish.", "Protactinium has no stable isotope, so this crystal is radioactive.", "With spin–orbit coupling a gap in r²SCAN+rVV10 is usually too narrow, so it needn't be nearer the real one than the gap without.", "r²SCAN+rVV10 can choose the wrong magnetic order, or give one to a crystal that really has none."], "caution": "Some of these results are doubtful; see the notes after them.", "values": {"formation_energy_eV_per_atom": -3.286, "energy_above_hull_meV_per_atom": 75, "cohesive_energy_eV_per_atom": 4.91, "band_gap_eV": 1.42, "gap_is_direct": true, "least_direct_gap_eV": 1.42, "density_g_per_cm3": 4.66, "volume_Å3_per_atom": 25.5, "magnetic_order": "ferromagnetic", "kind_of_order_is_decided_in_this_method": false, "net_moment_μB_per_formula_unit": 1.0, "formation_energy_with_spin_orbit_eV_per_atom": -3.285, "band_gap_with_spin_orbit_eV": 1.17, "dimensions_of_bonding": 3, "is_polar": false, "nearest_neighbours_Å": {"Pa–F": 2.16, "Pa–Cl": 2.74, "Cs–F": 3.06}, "neighbours": {"Cs": "6 F (2 at 3.06, 2 at 3.15 and 2 at 3.53 Å) and 4 Cl (1 at 3.47, 1 at 3.48 and 2 at 3.49 Å)", "Pa": "4 F at 2.16 Å and 2 Cl at 2.74 Å [PaF₄Cl₂ octahedron, angles 82 to 98°]", "Cl": "1 Pa at 2.74 Å and 4 Cs (1 at 3.47, 1 at 3.48 and 2 at 3.49 Å)", "F": "1 Pa at 2.16 Å and 3 Cs (1 at 3.06, 1 at 3.15 and 1 at 3.53 Å)"}, "lowest_mixture_of_other_formulas": [{"formula": "CsPa3F13", "space_group": "Pmc2_1", "share_of_atoms": 0.581, "formation_energy_eV_per_atom": -4.083, "structure_is_by_analogy": true}, {"formula": "CsCl", "space_group": "Pm-3m", "share_of_atoms": 0.342, "formation_energy_eV_per_atom": -2.341, "structure_is_from": "the Materials Project"}, {"formula": "Cs2PaCl6", "space_group": "P-3m1", "share_of_atoms": 0.077, "formation_energy_eV_per_atom": -2.435, "structure_is_by_analogy": true}], "energy_above_that_mixture_meV_per_atom": 75}, "structure": {"cell": {"a": 13.156, "b": 6.847, "c": 5.104, "beta": 93.48}, "sites": [["Cs", "4i", 0.3629, 0, 0.302], ["Pa", "2a", 0, 0, 0], ["Cl", "4i", 0.1832, 0, 0.7728], ["F", "8j", 0.0571, 0.2383, 0.2447]], "relaxed_in": "r²SCAN+rVV10", "before_relaxation": {"source": "a calculated one from the Alexandria database", "space_group": "C2/m", "cell": {"a": 13.624, "b": 6.815, "c": 5.597, "beta": 94.33}, "sites": [["Cs", "4i", 0.3563, 0, 0.3558], ["Pa", "2a", 0, 0, 0], ["Cl", "4i", 0.1845, 0, 0.827], ["F", "8j", 0.0463, 0.2338, 0.2463]]}}, "notes_on_the_results": {"notes": ["The lowest orders that were compared lie within 1 meV per magnetic atom of each other, so in this method the crystal would order only below about 10 K, if at all, unless other pairs of spins couple more strongly.", "The magnetic order is undecided, since the lowest states are too close to rank with confidence.", "The band gap is direct, at the zone-boundary point k = (1, 0, 0). Both edges of the gap belong to the majority spin. The conduction bands are as low at a point near k = (0.85, 0.04, 0.15), to within 0.01 eV. r²SCAN puts the filled 5f levels of protactinium too high and the empty ones too low, so the real gap may be much wider than r²SCAN's, as it was by 1.5 to 2 eV in our tests of three dioxides. Here k is in the reciprocal axes of the conventional cell."]}, "run_times": {"relaxation_and_ground_state": ["The learned potential PET-MAD, first guess at the structure, which DFT may not use (9 atoms): 16 s on 4 vCPUs (AMD EPYC).", "r²SCAN+rVV10 single point, 6 runs (9 atoms): from 4 s (48 k-points, light settings) to 19 s (48 k-points, spin-polarised) on 4 vCPUs, summing to 47 s.", "r²SCAN+rVV10 single point, 14 runs (spin-polarised): from 6 s (18 atoms, 24 k-points, light settings) to 18 s (9 atoms, 189 k-points) on 16 vCPUs, summing to 2.3 min.", "r²SCAN+rVV10 relaxation, 2 runs (9 atoms, 48 k-points, spin-polarised): 10 s (7 steps) and 12 s (2 steps) on 16 vCPUs.", "r²SCAN+rVV10 single point with band energies, 2 runs (9 atoms, 192 k-points, spin-polarised): 14 s (bands at 31 k-points) and 20 s (bands at 106 k-points) on 16 vCPUs (Intel Xeon).", "r²SCAN+rVV10 single point with band energies (9 atoms, 30 k-points, bands at 16 k-points, spin-polarised): 7 s on 4 vCPUs (AMD EPYC).", "r²SCAN+rVV10+SOC single point with band energies, 2 runs (9 atoms, 30 k-points): 7 s (bands at 16 k-points) and 12 s (with a search for the band edges over many further k-points) on 16 vCPUs (AMD EPYC).", "Together these used 61 vCPU-minutes."]}}